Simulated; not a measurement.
{"formula": "IrSbAs", "space_group": "P2_1/c", "property": "point defect", "of": {"defect": "Sb vacancy"}, "method": {"name": "r²SCAN supercell at one k-point, searched from several starting structures in PBEsol, corrected for its size, and set against HSE06's band edges", "program": "VASP 6.6.1, with our DFT code for the band edges and the permittivity, and pydefect 0.10.1 for the correction"}, "notes": ["Charges from +3 to −3 were calculated, in a supercell of 48 atoms whose images lie 9.5 Å apart. There, at one mean-value k-point, away from Γ, VASP relaxed 22 defect structures with PBEsol, and then, with r²SCAN, the best at each charge that the defect held. A relaxation stops, often at its first step in the second functional, once it is predicted to gain under 4 meV more in the first or 8 meV in the second, and that gain is counted. One that runs out of steps may have up to 50 meV left. The size correction (after Kumagai and Oba) uses a static permittivity of 26 to 28 by axis.", "Each charge's spin was chosen at a k-point that splits degenerate levels, and in PBEsol unless another came close there, so a higher one may be the true one."], "caution": "The crystal's structure or ground state is in some doubt; see the notes after the results.", "values": {"host_band_gap_eV": 1.27, "stable_charges": [0, -1, -2], "further_charges_may_be_stable": true, "transition_levels": [{"charges": "0/-1", "above_valence_band_eV": 0.64, "below_conduction_band_eV": 0.64}, {"charges": "-1/-2", "above_valence_band_eV": 0.96, "below_conduction_band_eV": 0.31}], "formation_energy_with_fermi_level_at_valence_band_top_eV": {"0": 3.09, "-1": 3.72, "-2": 4.68}, "formation_energy_with_fermi_level_in_mid_gap_eV": 3.08, "growth_for_these_energies": {"favours_the_defect": "most", "chemical_potentials_from_elements_at_0_K_eV": {"Sb": -0.74}, "in_equilibrium_with": ["elemental Ir", "solid IrAs₂ from the Materials Project"]}, "opposite_growth": {"chemical_potentials_from_elements_at_0_K_eV": {"Sb": -0.16}, "in_equilibrium_with": ["solid IrAs₃ from the Materials Project", "solid IrSb₃ from the Materials Project"], "adds_to_formation_energy_eV": 0.58}, "unpaired_electrons": {"0": 1, "-1": null, "-2": 1}, "capture_of_a_carrier": {"charge_before": 0, "captures": "electron", "zero_phonon_line_eV": 0.64, "relaxation_energy_eV": 0.14, "mean_phonon_energy_meV": 18, "huang_rhys_factor": 8.1, "classical_barrier_to_nonradiative_capture_eV": 0.43, "emission_peak_if_radiative_eV": 0.5, "emission_width_at_300_K_eV": 0.21}}, "structure": {"cell": {"a": 6.383, "b": 6.344, "c": 6.442, "beta": 113.64}, "sites": [["Ir", "4e", 0.2153, 0.008, 0.204], ["Sb", "4e", 0.3459, 0.6276, 0.1301], ["As", "4e", 0.1524, 0.136, 0.8226]], "relaxed_in": "r²SCAN", "starting_structure": "a calculated one from the Alexandria database"}, "ground_state": {"method": "r²SCAN", "program": "our DFT code", "energy_above_hull_meV_per_atom": 0, "magnetic_order": "none"}, "notes_on_the_results": {"notes": ["Aligned by the mean electrostatic potential, HSE06's valence-band top lies 0.18 eV below r²SCAN's, and its conduction-band bottom 0.14 eV above r²SCAN's, whose gap is 0.95 eV with the supercell's settings. These values leave out spin–orbit coupling, which narrows the ground state's gap by 0.05 eV. Unless it is said below, a deep level stays put while those edges move, so its depth changes by that edge's shift.", "At a charge of −2 the electron has a wide orbital made of the band's own states, so that electron's energy is counted from the conduction-band bottom, and moves with it from r²SCAN to HSE06. It isn't clear whether one of its orbitals shifts with a band edge from r²SCAN to HSE06, which leaves its donor level (between 0.82 and 1.27 eV below the conduction-band bottom) unsettled.", "At a charge of 0, with one unpaired electron and 41% of the atoms' spin on one Ir, its 3 nearest Ir (at first 2.67 Å away) move about 0.1 Å outwards, and its nearest As (at first 2.66 Å away) moves about 0.1 Å outwards. At a charge of −1, with two unpaired electrons and 52% of the atoms' spin on two Ir and one As, its 3 nearest Ir (at first 2.67 Å away) move about 0.1 Å outwards, and its nearest As (at first 2.66 Å away) moves about 0.15 Å inwards. At a charge of −2, with one unpaired electron and 35% of the atoms' spin on one Ir, its 3 nearest Ir (at first 2.67 Å away) move about 0.1 Å outwards, and its nearest As (at first 2.66 Å away) moves about 0.25 Å inwards.", "At a charge of 0 the defect can capture an electron from the conduction-band bottom, which frees 0.64 eV. The atoms then move, by 2.4 amu^½ Å in mass-weighted distance, and give 0.14 eV to phonons, so the emission peaks at 0.50 eV. Of that relaxation, 0.02 eV is the correction for the cell's size, mostly for the ions' polarisation beyond it. The motion and its forces are only those within the cell. By the forces that set off that motion, the phonons' mean energy is 18 meV, and so the Huang–Rhys factor is 8.1. That makes the band 0.12 eV wide at half its height in the cold, and 0.21 eV at 300 K. The two states' parabolas cross 0.43 eV up, which is the classical barrier to capture without light. Any error in HSE06's gap passes into these energies. Stiff modes rule the phonons' mean energy, so the Huang–Rhys factor is a lower bound. In our tests in GaN, this method's emission peaks were 0.15 to 0.9 eV too low.", "The spin isn't settled, since with no unpaired electrons the charge of −1 lies only about 0.05 eV higher than with two. This method has missed carriers that trap themselves on low-spin Co in its oxides, so it may miss one on Ir here, and a level near a band edge may in truth be deeper.", "These further numbers aren't settled. States at a charge of +3, +1 and −3 aren't counted, since a carrier is too loosely held for this method to be trusted on its energy. If they are counted, then by r²SCAN's own states, at +3, +1, 0, −1, −2 and −3, (+3/+1) lies 0.05 eV above the valence-band top, (+1/0) lies 0.10 eV above the valence-band top and (−2/−3) lies 0.14 eV below the conduction-band bottom. A carrier in a wide orbital is counted from its band edge there, and moves with it from r²SCAN to HSE06. The energy of so spread an electron depends on the cell. At its one k-point, the perfect crystal's lowest empty level lies 0.09 eV above the conduction-band bottom. The energy of so spread a hole depends on the cell. At its one k-point, the perfect crystal's highest filled level lies 0.18 eV below the valence-band top.", "The remaining notes are on the crystal's structure and ground state.", "Without spin–orbit coupling, a narrow gap in r²SCAN of a compound of Sb, Te, Hg or Tl can be too wide as well as too narrow."], "on_the_method": {"known_error": "This sort of defect wasn't checked systematically, but donors' levels deeper than 0.1 eV were 0.4 eV from measured ones on average, and anion vacancies' 0.6 eV; formation energies were 0.5 eV off for Schottky and Frenkel pairs, nearly all in halides, and a like calculation of neutral oxygen vacancies was 0.8 eV off."}}, "run_times": {"this_property": ["Our DFT code, r²SCAN single point (12 atoms, 40 k-points): 13 s on 4 vCPUs (AMD EPYC).", "Our DFT code, HSE06 single point with band energies (12 atoms, 72 k-points, bands at 5 k-points): 4.0 min on 16 vCPUs (AMD EPYC).", "Our DFT code, r²SCAN single point with band energies (12 atoms, 80 k-points, bands at 4 k-points): 13 s on 4 vCPUs (AMD EPYC).", "Our DFT code, r²SCAN DFPT Γ-point phonons, permittivity and Born charges with their ground state (12 atoms, 96 k-points, 490-point k-mesh for the density and further k-points of its own for the field's response): 3.8 min on 16 vCPUs (AMD EPYC).", "pydefect, finite-size charge corrections, 28 runs: 2 to 4 s each on 4 vCPUs, summing to 72 s.", "Its runs, timed or not, include those on the perfect crystal, and any on an element, but not those behind its hull of competing phases."]}}